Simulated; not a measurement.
{"step": "CHC* → C2* + H*", "face": "Ti₅Si₃(0001)", "about": "Part of a network of reactions for the thermal atomic layer deposition of Ti5Si3 on itself. The slab was cut from the crystal at rev-vdW-DF2's lattice (a = 7.444, c = 5.105 Å), and is 7.7 Å thick, with its lowest 53% of atoms held and Si and Ti outermost. In rev-vdW-DF2 it had the lowest surface energy of 13 endings of 3 low-index faces that aren't polar, each in its smallest cell, at chemical potentials midway between those of the film's equilibria with its two neighbouring solids. It's a magnet in rev-vdW-DF2, with up to 0.3 μB on an atom, and the learned potentials that proposed its structures take no spin. In rev-vdW-DF2's tests of this slab with Cl, CO and an adatom, a finer k-mesh than the energies' moved an energy of adsorption by up to 0.005 eV (0.2%), and more held layers by 0.08 eV (3.8%), where the percentages are of those energies' mean size. The moments lie in the slab's held underside, and the calculated crystal has none. They vary by a few μB a cell with the method and the k-mesh, at little cost in energy. r²SCAN+rVV10 would make the clean slab a stronger magnet, and 10 meV an atom lower than without spin, but that state isn't used.", "method": "Plane-wave PAW DFT in our DFT code. rev-vdW-DF2 made the structures and vibrations, from starts that learned potentials proposed, and r²SCAN+rVV10, optB88-vdW and RPBE are single points on those structures. optB88-vdW is close kin to rev-vdW-DF2, so their agreement shows little, and RPBE has no dispersion, so it binds large fragments too weakly. A star marks what is adsorbed. Each fragment is alone in its cell on a clean face, where a film that grows is crowded and rough. Energies are electronic, with no zero-point energy unless they say so. The slab is Ti54Si36, with its lowest 48 atoms held, in a cell of 1.44 nm² by 22.5 Å, with a dipole correction. Its k-mesh is 2×2 shifted for structures and 3×3 shifted for energies, which are extrapolated from a Gaussian smearing of 0.2 eV. Each energy had a search for lower electronic states. rev-vdW-DF2's also tested for a magnet, and the other methods have spin only where it found one. Wavenumbers are with the slab held still, so by the reduced mass the stretch of a bond to one of its atoms is too low, by up to about half where that atom is much the lighter. Reactants and products are each at their lowest found, and apart, from runs that aren't among those timed here. Atoms count as bonded within 1.22 times the sum of their covalent radii plus 0.1 Å, and hollows of different stacking aren't told apart.", "search": "The learned potential PET-MAD began 18 scans and 40 guesses with the bonds half made, and refined the lowest, which it also tried at 24 other places. Another learned potential climbed from 32 copies of the lowest tops. DFT tried 1 of the lowest paths, and a lower one may exist. Moves between sites and conformers are taken to be faster than the step. One calculator jumped between all these structures, which is the likely cause of any warning on its trajectory's energy.", "known_errors": ["Against 15 barriers of small molecules on Ru, Rh, Ir and NiAl, derived from measurements (three are those of functionals that match molecular beams, one of them RPBE), the mean absolute error was 0.41 eV (46% of the mean size) in rev-vdW-DF2, 0.50 (55%) in r²SCAN+rVV10, 0.35 (39%) in optB88-vdW and 0.16 (18%) in RPBE. On average rev-vdW-DF2 put the 7 from the gas 0.56 eV (77%) too low, the 5 splittings on the surface 0.29 eV (31%) too low and the 3 recombinations 0.28 eV (22%) too high. In rev-vdW-DF2, 29 differences between them of over 0.2 eV (0.87 on average) were 58% off, and 86% had the right sign. So rev-vdW-DF2 missed our pass mark (0.2 eV and 25%, with differences under 50% off and 85% right in sign). RPBE met it. Trends between faces are barely tested. No measured case had a halogen, a precursor or a large ligand, or was on Mo or a silicide.", "A random 162 steps were searched again on PET-MAD alone, about three times as hard and from another seed. In rev-vdW-DF2 its top was over 0.1 eV lower (about 14% of a typical barrier) in 24, and that much higher in 11. Only 10 of the lower ones were converged saddles that lead to the products, and those were at most 0.5 eV lower.", "As a test of the program alone, VASP made r²SCAN+rVV10 single points on the same structures for 1099 steps of smaller fragments without spin. Its barriers differed from our DFT code's by a mean 0.004 eV (0.6% of their mean size), and by at most 0.03."], "outcome": "The top is a saddle that was converged on DFT's forces, with a negative curvature along its mode. DFT relaxations from its two sides gave the structures before and after it. Those could stop at 0.05 eV/Å, so either may be a shelf and no true minimum.", "top_above_the_reactants_eV": {"rev-vdW-DF2": 1.3, "r²SCAN+rVV10": 1.36, "optB88-vdW": 1.35, "RPBE": 1.42, "range": "0.12 eV, 9% of their mean size (0.06 eV without RPBE)"}, "reaction_energy_eV": {"rev-vdW-DF2": -1.42, "r²SCAN+rVV10": -1.44, "optB88-vdW": -1.36, "RPBE": -0.96, "range": "0.48 eV, 37% of their mean size (0.08 eV without RPBE)", "signs": "agree"}, "rates": {"about": "By transition-state theory, at kT/h over the highest in free energy of the top and the two sides, with no tunnelling, diffusion or count of equivalent paths. Where two fragments meet, a constant is per site, and is to be multiplied by both coverages. The adsorbate's atoms vibrate harmonically on a rigid slab, with imaginary modes and those under 50 cm⁻¹ raised to that, which understates the entropy of what is loosely bound.", "°C": [200, 300, 400], "forward": {"rev-vdW-DF2_zero_point_change_to_the_top_eV": -0.15, "rev-vdW-DF2_prefactor_over_the_top_at_300_°C_per_s": "1.1e+13", "log10_rate_constant_per_s": {"rev-vdW-DF2": [0.7, 2.9, 4.5], "r²SCAN+rVV10": [0.1, 2.4, 4.0], "optB88-vdW": [0.3, 2.6, 4.2], "RPBE": [-0.5, 1.9, 3.6], "range": [1.2, 1.0, 0.9], "range_without_RPBE": [0.6, 0.5, 0.5]}}, "backward": {"rev-vdW-DF2_zero_point_change_to_the_top_eV": -0.04, "rev-vdW-DF2_prefactor_over_the_top_at_300_°C_per_s": "1.2e+13", "log10_rate_constant_per_s": {"rev-vdW-DF2": [-15.6, -10.6, -7.0], "r²SCAN+rVV10": [-16.5, -11.3, -7.6], "optB88-vdW": [-15.4, -10.4, -6.8], "RPBE": [-12.0, -7.5, -4.4], "range": [4.5, 3.8, 3.2], "range_without_RPBE": [1.1, 0.9, 0.8]}}}, "in_rev-vdW-DF2": {"apart": {"CHC*": "C to 3 Ti; C to 1 Si and 2 Ti", "C2*": "C to 1 Si and 3 Ti; C to 6 Ti", "H*": "H to 3 Ti"}, "along_the_path": {"before": {"eV_against_the_top_on_the_structures_mesh": -0.99, "parting_C2–H3_Å": 1.11, "bonded": "C to 1 Si and 2 Ti; C to 3 Ti"}, "top": {"eV_against_the_top_on_the_structures_mesh": 0.0, "parting_C2–H3_Å": 1.48, "bonded": "C to 1 Si and 2 Ti; C to 3 Ti; H to 1 Si and 2 Ti"}, "after": {"eV_against_the_top_on_the_structures_mesh": -0.32, "parting_C2–H3_Å": 2.56, "bonded": "C to 1 Si and 2 Ti; C to 3 Ti; H to 1 Si and 1 Ti"}}, "at_the_top": {"bonds_to_the_slab_Å": {"C1–Si(s)": [1.86], "C1–Ti(s)": [2.12, 2.12], "C2–Ti(s)": [2.07, 2.23, 2.32], "H3–Ti(s)": [1.9, 2.03], "H3–Si(s)": [1.9]}, "own_bonds_Å": {"C1–C2": 1.34}, "bader_charge_e": -2.12, "bader_charges_e": {"C1": -1.19, "C2": -0.71, "H3": -0.22}, "work_function_eV": {"clean": 4.54, "with_it": 4.61}, "d_band_centre_of_the_bonded_atoms_when_clean_eV": 0.95, "moment_of_the_cell_μB": {"clean": 2.07, "with_it": 1.46}, "largest_move_of_a_slab_atom_Å": 0.23, "wavenumbers_cm-1": "829i 355 411 421 507 512 803 1279 1409", "structure_Å": "C1 0.00 0.00 1.06; C2 -1.19 0.62 1.06; H3 -1.15 2.09 0.92; Ti(s) -1.20 -1.21 -0.21; Ti(s) 0.48 1.64 -0.20; Si(s) 1.37 -0.80 0.09; Ti(s) -2.67 1.52 -0.07; Si(s) -1.15 3.66 -0.16"}}, "doubts": ["Some of these results are doubtful; see the notes after them."], "notes_on_the_results": {"doubts": ["CHC* has no spin in r²SCAN+rVV10, which would make the slab a stronger magnet. Its energy includes rev-vdW-DF2's change with spin less the clean slab's, of -0.01 eV.", "CHC* had the program's warning on its electronic state: unconfirmed state.", "C2* has no spin in r²SCAN+rVV10, which would make the slab a stronger magnet. Its energy includes rev-vdW-DF2's change with spin less the clean slab's, of -0.02 eV.", "C2* had the program's warning on its electronic state: unconfirmed state.", "C2* has an atom of C sunk below the slab's outer ones, and lies 0.93 eV in rev-vdW-DF2 under its lowest pose without that. Sites under a face weren't sought, so another face's or fragment's may have been missed.", "H* has no spin in r²SCAN+rVV10, which would make the slab a stronger magnet. Its energy includes rev-vdW-DF2's change with spin less the clean slab's, of -0.03 eV.", "H* had the program's warning on its electronic state: changed order, unconfirmed state.", "The top has no spin in r²SCAN+rVV10, which would make the slab a stronger magnet. Its energy includes rev-vdW-DF2's change with spin less the clean slab's, of -0.01 eV.", "The top had the program's warning on its electronic state: unconfirmed state."]}, "run_times": ["a search for a fragment's poses with the learned potential PET-MAD (93 atoms): 203 s on 16 vCPUs (AMD EPYC).", "a search for a step's saddles with the learned potential PET-MAD (93 atoms): 1,050 s on 16 vCPUs (AMD EPYC).", "rev-vdW-DF2 search for a saddle and its ends in our DFT code, with the learned potential PET-MAD choosing the steps (93 atoms): 2,024 s on 16 vCPUs (Intel Xeon).", "rev-vdW-DF2 relaxation of a slab in our DFT code (90 atoms): 360 s on 16 vCPUs (AMD EPYC).", "rev-vdW-DF2 single point on a slab in our DFT code, with a search for lower electronic states, 5 runs (90 to 93 atoms): 55 to 4,664 s each on 16 vCPUs (AMD EPYC, Intel Xeon).", "r²SCAN+rVV10 single point on a slab in our DFT code, with a search for lower electronic states, 2 runs (90 to 93 atoms): 183 to 187 s each on 16 vCPUs (AMD EPYC).", "optB88-vdW single point on a slab in our DFT code, with a search for lower electronic states, 2 runs (90 to 93 atoms): 1,084 to 1,603 s each on 16 vCPUs (AMD EPYC, Intel Xeon).", "RPBE single point on a slab in our DFT code, with a search for lower electronic states, 2 runs (90 to 93 atoms): 799 to 1,193 s each on 16 vCPUs (AMD EPYC, Intel Xeon).", "searches for saddles and their ends with a learned potential, and not DFT (93 atoms): 8 s on one shared H100.", "rev-vdW-DF2 force constants of an adsorbate by finite differences in our DFT code (93 atoms): 1,102 s on 16 vCPUs (Intel Xeon)."]}